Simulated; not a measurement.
{"formula": "MnCo3H4", "space_group": "Pm-3m", "property": "band gap", "method": {"name": "HSE06, without phonons or spin–orbit coupling", "program": "dft", "known_error": "In our tests HSE06 closed several narrow gaps, of up to 0.3 eV, and an optical one of 0.75 eV. A zero can also be false where the real crystal has a lower symmetry."}, "notes": ["The run keeps the crystal's symmetry, so it could miss a gap that needs orbitals or charges to order.", "The remaining notes are on the crystal's structure and ground state.", "r²SCAN can give a metal moments that are too large, or that the real one lacks, and can choose the wrong order.", "r²SCAN puts the magnetic metals Cr, Fe and Co too low in energy beside many of their compounds, so this crystal's energy above the hull may be too high."], "values": {"band_gap_eV": 0.0}, "structure": {"cell": {"a": 3.731}, "sites": [["Mn", "1a", 0, 0, 0], ["Co", "3c", 0, 0.5, 0.5], ["H", "1b", 0.5, 0.5, 0.5], ["H", "3d", 0.5, 0, 0]], "relaxed_in": "r²SCAN", "starting_structure": "a calculated one from the Alexandria database"}, "ground_state": {"method": "r²SCAN", "program": "dft", "energy_above_hull_meV_per_atom": 50, "band_gap_eV": 0.0, "magnetic_order": "ferromagnetic"}, "notes_on_the_results": {"notes": ["Neither spin has a gap at the Fermi level in HSE06."]}, "run_times": {"this_property": ["HSE06 single point with band energies, 2 runs (8 atoms, 7×7×7 k-mesh, bands at 5 k-points, spin-polarised): 24 s each on 16 vCPUs (Intel Xeon).", "PBEsol+U single point, 5 runs (8 atoms, 54 k-points, spin-polarised): 6 to 8 s each on 4 vCPUs (Intel Xeon), summing to 33 s.", "PBEsol+U search for the lowest filling of the orbitals (8 atoms, 54 k-points, spin-polarised, light settings): 34 s on 4 vCPUs (Intel Xeon).", "PBEsol+U single point (8 atoms, 54 k-points, spin-polarised): 5 s on 4 vCPUs (Intel Xeon).", "Together these used 18 vCPU-minutes."]}}